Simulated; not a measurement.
{"formula": "Ca2Ni3Zn", "space_group": "P6_3/mmc", "property": "relaxed structure and formation energy", "method": {"name": "r²SCAN", "program": "dft", "known_error": "On alloys and other crystals with few anions or none in our tests, it missed measured formation enthalpies by 0.05 eV per atom and volumes by 1.5% on average. Its competing phases and elements may have used any of our builds. Put on one zero, their energies agreed within 0.13 meV per atom in nine of ten, but about one magnetic run in fifty ended in another state."}, "notes": ["A learned potential took the relaxation's first steps, and DFT finished it. No distortion of lower symmetry was looked for, except any that an order of spins or orbitals brings, so the crystal may be unstable against one.", "The hull is built from a list of measured and predicted phases of these elements, in the same method. Most of those were relaxed by a learned potential and then loosely by DFT, which in a few left the potential's cell as it was.", "In our tests the cohesive energies of 22 transition metals missed by 0.4 eV per atom on average, and a compound carries its elements' errors in proportion.", "The states at the Fermi level are averaged over about 0.1 eV.", "The formation energy is relative to fcc Ca, ferromagnetic fcc Ni and hcp Zn.", "Our list of phases has no other structure of this formula, so none was compared."], "structure": {"cell": {"a": 5.195, "c": 8.207}, "sites": [["Ca", "4f", "1/3", "2/3", 0.0646], ["Ni", "6h", 0.8341, 0.6682, 0.25], ["Zn", "2a", 0, 0, 0]], "relaxed_in": "r²SCAN", "before_relaxation": {"source": "a calculated one from the Alexandria database", "space_group": "P6_3/mmc", "cell": {"a": 5.243, "c": 8.336}, "sites": [["Ca", "4f", "1/3", "2/3", 0.065], ["Ni", "6h", 0.833, 0.666, 0.25], ["Zn", "2a", 0, 0, 0]]}}, "values": {"formation_energy_eV_per_atom": -0.163, "energy_above_hull_meV_per_atom": 29, "cohesive_energy_eV_per_atom": 3.43, "band_gap_eV": 0.0, "states_at_fermi_level_per_eV_per_atom": 0.59, "unenhanced_sommerfeld_coefficient_mJ_per_K2_per_mol_of_atoms": 1.39, "density_g_per_cm3": 5.57, "volume_Å3_per_atom": 15.98, "magnetic_order": "none", "dimensions_of_bonding": 3, "is_polar": false, "nearest_neighbours_Å": {"Ni–Zn": 2.54, "Ca–Ni": 2.99}, "neighbours": {"Ca": "9 Ni (3 at 2.99 and 6 at 3.01 Å), 4 Ca (1 at 3.04 and 3 at 3.18 Å) and 3 Zn at 3.05 Å", "Ni": "2 Zn at 2.54 Å, 4 Ni (2 at 2.59 and 2 at 2.61 Å) and 6 Ca (2 at 2.99 and 4 at 3.01 Å) [icosahedron]", "Zn": "6 Ni at 2.54 Å and 6 Ca at 3.05 Å [icosahedron]"}, "lowest_mixture_of_other_formulas": [{"formula": "Ca3Ni4Zn2", "space_group": "C2/m", "share_of_atoms": 0.75, "formation_energy_eV_per_atom": -0.216, "structure_is_from": "Alexandria"}, {"formula": "CaNi2", "space_group": "Fd-3m", "share_of_atoms": 0.25, "formation_energy_eV_per_atom": -0.121, "structure_is_from": "the Materials Project"}], "energy_above_that_mixture_meV_per_atom": 29}, "notes_on_the_results": {"notes": ["The relaxed crystal is itself among the listed phases, one from Alexandria.", "No lower state came from starting with parallel or opposed spins."]}, "run_times": {"relaxation_and_ground_state": ["The learned potential PET-OMat, first guess at the structure, which DFT may not use (12 atoms): 9 s on 4 vCPUs (AMD EPYC).", "r²SCAN single point, 8 runs (12 atoms): from 8 s (240 k-points, light settings) to 22 s (245 k-points, spin-polarised, light settings) on 4 vCPUs (AMD EPYC), summing to 1.9 min.", "r²SCAN single point, 4 runs (spin-polarised, light settings): from 7 s (12 atoms, 245 k-points) to 17 s (24 atoms, 120 k-points) on 16 vCPUs (AMD EPYC), summing to 56 s.", "r²SCAN relaxation, 2 runs (12 atoms): 10 s (245 k-points, 6 steps) and 13 s (600 k-points, 4 steps) on 16 vCPUs (AMD EPYC).", "r²SCAN single point with band energies (12 atoms, 320 k-points, bands at 125 k-points): 11 s on 16 vCPUs (AMD EPYC).", "Together these used 32 vCPU-minutes."]}}